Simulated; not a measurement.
{"material": "amorphous Al₀.₈Mg₀.₂O₁.₄ on 4H-SiC", "family": "amorphous insulators on GaN and silicon carbide", "design": {"channel": "4H-SiC", "host": "Al", "guest": "Mg", "share": 0.2, "nitrogen": 0}, "what": "one periodic stack of amorphous Al₀.₈Mg₀.₂O₁.₄ and 4H-SiC(0001), with two interfaces", "formula": "Al40Mg10C120H24O82Si120", "method": "Quenched from the melt with the learned potential PET-MAD, and partly relaxed in r²SCAN with the channel's inner planes held. The barriers use this stack's line-up, HSE06 edges for the channel, and dielectric-dependent PBE0 edges for the vibrating glass. The channel is two mirrored halves, whose backs are capped with hydrogen and face each other across a gap.", "check_against_measurements": {"summary": "Barriers for holes were compared with 18 photoemission values from three groups, mostly of simple oxides on GaN. A change of insulator within one group's values was 0.63 eV off, against 1.03 eV for predicting no change, but among the metal oxides alone it was hardly better than predicting no change. Barriers for electrons failed the same check (1.6 eV off, no better than no change), and oxynitrides, the interface's own dipole and the other properties are unchecked.", "properties": {"barrier for holes": {"bar": "missed, with an error in a change of 0.63 eV, where 0.5 was allowed and predicting no change gives 1.03", "least_change_taken_as_resolved": "0.65 eV"}}, "failed": {"barrier for electrons": "an error in a change of 1.63 eV, against a bar of 0.50 and 1.60 for predicting no change"}}, "known_limit": "Against 12 measured cases on GaN and SiC, ten of this method's conduction edges were within about 0.8 eV, as often high as low. MgO's was about 3 eV too low, and that of an oxide of Al and Ti 1.5 eV too high. So a change in the barrier for electrons between insulators was no better than predicting none.", "caveats": ["By our own rule, a cell is partly crystallised if its cations' strongest Bragg peak is over half a perfect crystal's. Glassy ones have 0.15 to 0.4 of it, and some lie between.", "The hybrid's gaps of these glasses can miss those of real films by about 2 eV either way. Silica's is 9.9 eV against a measured 8.9 (Afanas'ev and Stesmans, 2000), and MgO's barriers on GaN are 2.3 eV for holes and 0.1 for electrons, against a measured 1.2 and 2.8 (Supardan and colleagues, 2019)."], "against_photoemission": "This very pair wasn't compared. In the check's Al₂O₃ on 4H-SiC, the insulator's conduction edge over the channel's valence edge is 0.82 eV below one group's measured value, and the barrier for holes is 0.71 eV above one group's measured value. This design may miss by another amount.", "quench_ps": 14.1, "partly_crystallised": false, "strongest_bragg_peak_of_the_cations": 0.349, "barriers_ev": {"electrons": 0.252, "holes": 3.594}, "r2scan_gap_at_one_k_point_ev": 2.051, "largest_force_left_ev_angstrom": 0.086, "structure_from_learned_potential": {"lattice_angstrom": [[9.228, 5.328, 0.0], [-9.228, 5.328, 0.0], [0.0, 0.0, 44.586]], "sites_fractional": [["Si", 0.0007, 0.5122, 0.6177], ["Si", 0.1705, 0.84, 0.6146], ["Si", 0.0005, 0.0101, 0.6141], ["Si", 0.1708, 0.3379, 0.6147], ["Si", 0.3296, 0.6676, 0.6142], ["Si", 0.3308, 0.169, 0.6144], ["Si", 0.501, 0.5078, 0.6132], ["Si", 0.6708, 0.8403, 0.6139], ["Si", 0.5013, 0.0093, 0.6142], ["Si", 0.6678, 0.3358, 0.6137], ["Si", 0.8318, 0.6698, 0.6135], ["Si", 0.8296, 0.1694, 0.6151], ["C", 0.1653, 0.6711, 0.6008], ["C", 0.3337, 0.0048, 0.5999], ["C", 0.1676, 0.1719, 0.5998], ["C", 0.3327, 0.5037, 0.5995], ["C", 0.4998, 0.8375, 0.6022], ["C", 0.5, 0.337, 0.6015], ["C", 0.6682, 0.6726, 0.5995], ["C", 0.8339, 0.0065, 0.5998], ["C", 0.6676, 0.1711, 0.5995], ["C", 0.8344, 0.504, 0.6007], ["C", 0.001, 0.8393, 0.602], ["C", 0.0008, 0.3404, 0.6039], ["Si", 0.1659, 0.6669, 0.5583], ["Si", 0.3333, 0.0006, 0.5579], ["Si", 0.1669, 0.1676, 0.5578], ["Si", 0.3329, 0.5003, 0.5577], ["Si", 0.4998, 0.834, 0.5586], ["Si", 0.4998, 0.3336, 0.5584], ["Si", 0.6669, 0.6677, 0.5576], ["Si", 0.8334, 0.0012, 0.5578], ["Si", 0.6669, 0.1672, 0.5577], ["Si", 0.834, 0.5005, 0.5582], ["Si", 0.0003, 0.8345, 0.5586], ["Si", 0.0001, 0.335, 0.5593], ["C", 0.1667, 0.5, 0.5442], ["C", 0.3333, 0.8333, 0.5442], ["C", 0.1667, 1.0, 0.5442], ["C", 0.3333, 0.3333, 0.5442], ["C", 0.5, 0.6667, 0.5442], ["C", 0.5, 0.1667, 0.5442], ["C", 0.6667, 0.5, 0.5442], ["C", 0.8333, 0.8333, 0.5442], ["C", 0.6667, 1.0, 0.5442], ["C", 0.8333, 0.3333, 0.5442], ["C", 0.0, 0.6667, 0.5442], ["C", 0.0, 0.1667, 0.5442], ["Si", 0.1667, 0.5, 0.5017], ["Si", 0.3333, 0.8333, 0.5017], ["Si", 0.1667, 1.0, 0.5017], ["Si", 0.3333, 0.3333, 0.5017], ["Si", 0.5, 0.6667, 0.5017], ["Si", 0.5, 0.1667, 0.5017], ["Si", 0.6667, 0.5, 0.5017], ["Si", 0.8333, 0.8333, 0.5017], ["Si", 0.6667, 1.0, 0.5017], ["Si", 0.8333, 0.3333, 0.5017], ["Si", 0.0, 0.6667, 0.5017], ["Si", 0.0, 0.1667, 0.5017], ["C", 0.1667, 0.6667, 0.4875], ["C", 0.3333, 0.0, 0.4875], ["C", 0.1667, 0.1667, 0.4875], ["C", 0.3333, 0.5, 0.4875], ["C", 0.5, 0.8333, 0.4875], ["C", 0.5, 0.3333, 0.4875], ["C", 0.6667, 0.6667, 0.4875], ["C", 0.8333, 0.0, 0.4875], ["C", 0.6667, 0.1667, 0.4875], ["C", 0.8333, 0.5, 0.4875], ["C", 0.0, 0.8333, 0.4875], ["C", 0.0, 0.3333, 0.4875], ["Si", 0.1667, 0.6667, 0.4452], ["Si", 0.3333, 0.0, 0.4452], ["Si", 0.1667, 0.1667, 0.4452], ["Si", 0.3333, 0.5, 0.4452], ["Si", 0.5, 0.8333, 0.4452], ["Si", 0.5, 0.3333, 0.4452], ["Si", 0.6667, 0.6667, 0.4452], ["Si", 0.8333, 0.0, 0.4452], ["Si", 0.6667, 0.1667, 0.4452], ["Si", 0.8333, 0.5, 0.4452], ["Si", 0.0, 0.8333, 0.4452], ["Si", 0.0, 0.3333, 0.4452], ["C", 1.0, 0.5, 0.4312], ["C", 0.1667, 0.8333, 0.4312], ["C", 0.0, 0.0, 0.4312], ["C", 0.1667, 0.3333, 0.4312], ["C", 0.3333, 0.6667, 0.4312], ["C", 0.3333, 0.1667, 0.4312], ["C", 0.5, 0.5, 0.4312], ["C", 0.6667, 0.8333, 0.4312], ["C", 0.5, 1.0, 0.4312], ["C", 0.6667, 0.3333, 0.4312], ["C", 0.8333, 0.6667, 0.4312], ["C", 0.8333, 0.1667, 0.4312], ["Si", 1.0, 0.5, 0.3887], ["Si", 0.1667, 0.8333, 0.3887], ["Si", 0.0, 0.0, 0.3887], ["Si", 0.1667, 0.3333, 0.3887], ["Si", 0.3333, 0.6667, 0.3887], ["Si", 0.3333, 0.1667, 0.3887], ["Si", 0.5, 0.5, 0.3887], ["Si", 0.6667, 0.8333, 0.3887], ["Si", 0.5, 1.0, 0.3887], ["Si", 0.6667, 0.3333, 0.3887], ["Si", 0.8333, 0.6667, 0.3887], ["Si", 0.8333, 0.1667, 0.3887], ["C", 0.1667, 0.6667, 0.3746], ["C", 0.3333, 0.0, 0.3746], ["C", 0.1667, 0.1667, 0.3746], ["C", 0.3333, 0.5, 0.3746], ["C", 0.5, 0.8333, 0.3746], ["C", 0.5, 0.3333, 0.3746], ["C", 0.6667, 0.6667, 0.3746], ["C", 0.8333, 0.0, 0.3746], ["C", 0.6667, 0.1667, 0.3746], ["C", 0.8333, 0.5, 0.3746], ["C", 0.0, 0.8333, 0.3746], ["C", 0.0, 0.3333, 0.3746], ["H", 0.1667, 0.6667, 0.3506], ["H", 0.3333, 0.0, 0.3506], ["H", 0.1667, 0.1667, 0.3506], ["H", 0.3333, 0.5, 0.3506], ["H", 0.5, 0.8333, 0.3506], ["H", 0.5, 0.3333, 0.3506], ["H", 0.6667, 0.6667, 0.3506], ["H", 0.8333, 0.0, 0.3506], ["H", 0.6667, 0.1667, 0.3506], ["H", 0.8333, 0.5, 0.3506], ["H", 0.0, 0.8333, 0.3506], ["H", 0.0, 0.3333, 0.3506], ["Si", 0.0009, 0.5014, 0.9983], ["Si", 0.1742, 0.8363, 0.9985], ["Si", 0.001, 0.9992, 0.9994], ["Si", 0.1665, 0.333, 0.9999], ["Si", 0.3345, 0.6682, 0.9993], ["Si", 0.3364, 0.1648, 0.0], ["Si", 0.5024, 0.5026, 0.9996], ["Si", 0.67, 0.8351, 0.0003], ["Si", 0.5073, 0.0038, 0.0009], ["Si", 0.6683, 0.3329, 0.9992], ["Si", 0.8372, 0.6695, 0.9985], ["Si", 0.8371, 0.1675, 0.0007], ["C", 0.1693, 0.6695, 0.0133], ["C", 0.3382, 0.0012, 0.014], ["C", 0.1682, 0.1658, 0.0131], ["C", 0.333, 0.5007, 0.0135], ["C", 0.5021, 0.8339, 0.0139], ["C", 0.5002, 0.3336, 0.0136], ["C", 0.6696, 0.6685, 0.0137], ["C", 0.8368, 1.0, 0.0144], ["C", 0.6715, 0.1683, 0.0147], ["C", 0.834, 0.5016, 0.013], ["C", 0.0063, 0.8361, 0.0128], ["C", 0.002, 0.3343, 0.014], ["Si", 0.167, 0.6673, 0.0559], ["Si", 0.3341, 0.0, 0.0565], ["Si", 0.1667, 0.1664, 0.0562], ["Si", 0.3329, 0.5002, 0.0561], ["Si", 0.5001, 0.8332, 0.0564], ["Si", 0.5001, 0.3335, 0.0561], ["Si", 0.6673, 0.6668, 0.0561], ["Si", 0.8341, 0.9998, 0.0566], ["Si", 0.6677, 0.1672, 0.0567], ["Si", 0.8333, 0.5003, 0.0556], ["Si", 0.0013, 0.8337, 0.0559], ["Si", 0.0003, 0.3338, 0.0563], ["C", 0.1667, 0.5, 0.0705], ["C", 0.3333, 0.8333, 0.0705], ["C", 0.1667, 1.0, 0.0705], ["C", 0.3333, 0.3333, 0.0705], ["C", 0.5, 0.6667, 0.0705], ["C", 0.5, 0.1667, 0.0705], ["C", 0.6667, 0.5, 0.0705], ["C", 0.8333, 0.8333, 0.0705], ["C", 0.6667, 1.0, 0.0705], ["C", 0.8333, 0.3333, 0.0705], ["C", 0.0, 0.6667, 0.0705], ["C", 0.0, 0.1667, 0.0705], ["Si", 0.1667, 0.5, 0.1129], ["Si", 0.3333, 0.8333, 0.1129], ["Si", 0.1667, 1.0, 0.1129], ["Si", 0.3333, 0.3333, 0.1129], ["Si", 0.5, 0.6667, 0.1129], ["Si", 0.5, 0.1667, 0.1129], ["Si", 0.6667, 0.5, 0.1129], ["Si", 0.8333, 0.8333, 0.1129], ["Si", 0.6667, 1.0, 0.1129], ["Si", 0.8333, 0.3333, 0.1129], ["Si", 0.0, 0.6667, 0.1129], ["Si", 0.0, 0.1667, 0.1129], ["C", 0.1667, 0.6667, 0.1271], ["C", 0.3333, 0.0, 0.1271], ["C", 0.1667, 0.1667, 0.1271], ["C", 0.3333, 0.5, 0.1271], ["C", 0.5, 0.8333, 0.1271], ["C", 0.5, 0.3333, 0.1271], ["C", 0.6667, 0.6667, 0.1271], ["C", 0.8333, 0.0, 0.1271], ["C", 0.6667, 0.1667, 0.1271], ["C", 0.8333, 0.5, 0.1271], ["C", 0.0, 0.8333, 0.1271], ["C", 0.0, 0.3333, 0.1271], ["Si", 0.1667, 0.6667, 0.1694], ["Si", 0.3333, 0.0, 0.1694], ["Si", 0.1667, 0.1667, 0.1694], ["Si", 0.3333, 0.5, 0.1694], ["Si", 0.5, 0.8333, 0.1694], ["Si", 0.5, 0.3333, 0.1694], ["Si", 0.6667, 0.6667, 0.1694], ["Si", 0.8333, 0.0, 0.1694], ["Si", 0.6667, 0.1667, 0.1694], ["Si", 0.8333, 0.5, 0.1694], ["Si", 0.0, 0.8333, 0.1694], ["Si", 0.0, 0.3333, 0.1694], ["C", 1.0, 0.5, 0.1834], ["C", 0.1667, 0.8333, 0.1834], ["C", 0.0, 0.0, 0.1834], ["C", 0.1667, 0.3333, 0.1834], ["C", 0.3333, 0.6667, 0.1834], ["C", 0.3333, 0.1667, 0.1834], ["C", 0.5, 0.5, 0.1834], ["C", 0.6667, 0.8333, 0.1834], ["C", 0.5, 1.0, 0.1834], ["C", 0.6667, 0.3333, 0.1834], ["C", 0.8333, 0.6667, 0.1834], ["C", 0.8333, 0.1667, 0.1834], ["Si", 1.0, 0.5, 0.2259], ["Si", 0.1667, 0.8333, 0.2259], ["Si", 0.0, 0.0, 0.2259], ["Si", 0.1667, 0.3333, 0.2259], ["Si", 0.3333, 0.6667, 0.2259], ["Si", 0.3333, 0.1667, 0.2259], ["Si", 0.5, 0.5, 0.2259], ["Si", 0.6667, 0.8333, 0.2259], ["Si", 0.5, 1.0, 0.2259], ["Si", 0.6667, 0.3333, 0.2259], ["Si", 0.8333, 0.6667, 0.2259], ["Si", 0.8333, 0.1667, 0.2259], ["C", 0.1667, 0.6667, 0.24], ["C", 0.3333, 0.0, 0.24], ["C", 0.1667, 0.1667, 0.24], ["C", 0.3333, 0.5, 0.24], ["C", 0.5, 0.8333, 0.24], ["C", 0.5, 0.3333, 0.24], ["C", 0.6667, 0.6667, 0.24], ["C", 0.8333, 0.0, 0.24], ["C", 0.6667, 0.1667, 0.24], ["C", 0.8333, 0.5, 0.24], ["C", 0.0, 0.8333, 0.24], ["C", 0.0, 0.3333, 0.24], ["H", 0.1667, 0.6667, 0.264], ["H", 0.3333, 0.0, 0.264], ["H", 0.1667, 0.1667, 0.264], ["H", 0.3333, 0.5, 0.264], ["H", 0.5, 0.8333, 0.264], ["H", 0.5, 0.3333, 0.264], ["H", 0.6667, 0.6667, 0.264], ["H", 0.8333, 0.0, 0.264], ["H", 0.6667, 0.1667, 0.264], ["H", 0.8333, 0.5, 0.264], ["H", 0.0, 0.8333, 0.264], ["H", 0.0, 0.3333, 0.264], ["O", 0.947, 0.3397, 0.7491], ["O", 0.7391, 0.1711, 0.8047], ["O", 0.211, 0.6761, 0.9109], ["Al", 0.0087, 0.6563, 0.8177], ["O", 0.8974, 0.8313, 0.859], ["Al", 0.7237, 0.7282, 0.8756], ["O", 0.6497, 0.5353, 0.869], ["O", 0.9588, 0.4728, 0.8157], ["Mg", 0.2239, 0.4376, 0.7344], ["O", 0.4016, 0.4867, 0.9076], ["Al", 0.8681, 0.9182, 0.7683], ["O", 0.3332, 0.1519, 0.9622], ["O", 0.0856, 0.7278, 0.8546], ["O", 0.656, 0.7757, 0.8441], ["O", 0.7239, 0.7406, 0.9135], ["O", 0.8391, 0.1488, 0.9639], ["O", 0.0018, 0.0409, 0.6504], ["Al", 0.2088, 0.0062, 0.9349], ["O", 0.9981, 0.162, 0.6969], ["Al", 0.6902, 0.7004, 0.6734], ["Al", 0.8939, 0.3283, 0.7894], ["Mg", 0.5348, 0.8596, 0.838], ["Al", 0.5005, 0.9742, 0.8916], ["Al", 0.0098, 0.8801, 0.7056], ["O", 0.679, 0.5435, 0.6949], ["O", 0.1983, 0.0366, 0.8595], ["O", 0.6261, 0.0465, 0.8608], ["Mg", 0.525, 0.6695, 0.9356], ["Al", 0.5197, 0.5058, 0.7133], ["Al", 0.0805, 0.7635, 0.7503], ["O", 0.8031, 0.1501, 0.6518], ["Mg", 0.3587, 0.8923, 0.7839], ["O", 0.3365, 0.3904, 0.7018], ["O", 0.8399, 0.8573, 0.6944], ["O", 0.5467, 0.4842, 0.8045], ["Al", 0.0611, 0.8627, 0.8736], ["O", 0.9987, 0.0007, 0.9603], ["O", 0.1606, 0.318, 0.9623], ["O", 0.7895, 0.3633, 0.7009], ["O", 0.3806, 0.8422, 0.8642], ["O", 0.6583, 0.1389, 0.915], ["Al", 0.6469, 0.9934, 0.7378], ["O", 0.1982, 0.3403, 0.6519], ["O", 0.4952, 0.287, 0.9148], ["O", 0.3091, 0.1506, 0.6512], ["O", 0.8395, 0.0429, 0.9155], ["O", 0.0169, 0.3117, 0.9146], ["Al", 0.8364, 0.0206, 0.6756], ["Al", 0.796, 0.494, 0.6735], ["O", 0.6965, 0.8492, 0.6506], ["O", 0.4883, 0.1384, 0.6985], ["Al", 0.2137, 0.2002, 0.8777], ["O", 0.9967, 0.5462, 0.6553], ["O", 0.5012, 0.5324, 0.6493], ["Al", 0.8392, 0.4219, 0.7378], ["O", 0.4934, 0.5063, 0.9635], ["O", 0.5191, 0.0097, 0.9634], ["O", 0.3976, 0.2984, 0.8573], ["Al", 0.5122, 0.6858, 0.7723], ["O", 0.3438, 0.8515, 0.6933], ["O", 0.0599, 0.7418, 0.7063], ["Al", 0.5907, 0.1992, 0.7898], ["Al", 0.0435, 0.3709, 0.8446], ["O", 0.8663, 0.6858, 0.8088], ["Al", 0.0044, 0.1693, 0.9397], ["O", 0.5037, 0.0396, 0.6503], ["O", 0.8743, 0.2932, 0.8643], ["O", 0.008, 0.5027, 0.9631], ["O", 0.3042, 0.6416, 0.6508], ["O", 0.3376, 0.676, 0.9618], ["O", 0.7265, 0.3574, 0.7705], ["Al", 0.3306, 0.1329, 0.831], ["O", 0.1782, 0.0374, 0.6973], ["O", 0.5138, 0.808, 0.7414], ["Mg", 0.2446, 0.5974, 0.8038], ["Al", 0.3322, 0.8156, 0.9379], ["Al", 0.5711, 0.425, 0.8376], ["Al", 0.3398, 0.0101, 0.6738], ["Al", 0.6789, 0.9963, 0.9415], ["O", 0.0004, 0.8954, 0.7479], ["O", 0.6728, 0.8464, 0.9633], ["O", 0.847, 0.6928, 0.9626], ["O", 0.2634, 0.9369, 0.7493], ["O", 0.2392, 0.1816, 0.8036], ["O", 0.3227, 0.5286, 0.7719], ["Mg", 0.7224, 0.5627, 0.7765], ["Al", 0.4269, 0.096, 0.7351], ["O", 0.7089, 0.777, 0.7831], ["O", 0.4211, 0.0678, 0.8087], ["O", 0.6944, 0.0452, 0.7001], ["O", 0.6526, 0.3112, 0.9636], ["O", 0.9406, 0.9873, 0.8048], ["Mg", 0.1371, 0.4964, 0.9356], ["Al", 0.3402, 0.5102, 0.6711], ["O", 0.5536, 0.5539, 0.7503], ["O", 0.9083, 0.5996, 0.7506], ["O", 0.1915, 0.8462, 0.6515], ["O", 0.2022, 0.857, 0.9609], ["Al", 0.1611, 0.173, 0.6749], ["O", 0.0993, 0.2319, 0.8541], ["Al", 0.5357, 0.1789, 0.9385], ["O", 0.8225, 0.0364, 0.7505], ["Al", 0.7157, 0.2082, 0.8425], ["O", 0.1346, 0.2337, 0.7508], ["O", 0.2359, 0.5827, 0.7042], ["O", 0.4442, 0.7751, 0.7994], ["Al", 0.0738, 0.1639, 0.816], ["O", 0.0445, 0.8742, 0.913], ["O", 0.5138, 0.6627, 0.6939], ["Al", 0.5073, 0.4223, 0.8937], ["Al", 0.6581, 0.1746, 0.6776], ["Mg", 0.3452, 0.3343, 0.9415], ["O", 0.8128, 0.6533, 0.6504], ["Mg", 0.3884, 0.3764, 0.777], ["Al", 0.8809, 0.8258, 0.9366], ["O", 0.416, 0.2293, 0.7552], ["O", 0.0326, 0.2982, 0.8063], ["O", 0.5148, 0.857, 0.919], ["O", 0.3658, 0.994, 0.9165], ["Al", 0.9715, 0.1923, 0.7344], ["Al", 0.8111, 0.8101, 0.8219], ["Al", 0.8422, 0.2021, 0.9003], ["Mg", 0.1987, 0.0929, 0.7582], ["O", 0.1476, 0.7271, 0.7881], ["Al", 0.1678, 0.6959, 0.679], ["O", 0.1831, 0.16, 0.9158], ["Al", 0.2191, 0.6879, 0.8721], ["Al", 0.4134, 0.7461, 0.7074], ["O", 0.1958, 0.5447, 0.8478], ["O", 0.5553, 0.0706, 0.7569], ["O", 0.6832, 0.3342, 0.6507], ["O", 0.6264, 0.3003, 0.8303]]}, "structure_after_r2scan": {"lattice_angstrom": [[9.228, 5.328, 0.0], [-9.228, 5.328, 0.0], [0.0, 0.0, 44.586]], "sites_fractional": [["Si", 0.9996, 0.5087, 0.6176], ["Si", 0.1701, 0.8372, 0.6148], ["Si", 1.0, 0.0073, 0.6145], ["Si", 0.1693, 0.3347, 0.6148], ["Si", 0.3289, 0.6649, 0.6144], ["Si", 0.3301, 0.1665, 0.6147], ["Si", 0.5002, 0.505, 0.6133], ["Si", 0.6701, 0.8372, 0.6143], ["Si", 0.5006, 0.0066, 0.6145], ["Si", 0.6669, 0.333, 0.614], ["Si", 0.8309, 0.6666, 0.6138], ["Si", 0.8287, 0.1663, 0.6156], ["C", 0.1649, 0.6687, 0.6008], ["C", 0.3333, 0.0026, 0.6001], ["C", 0.1668, 0.1692, 0.5999], ["C", 0.3319, 0.5012, 0.5997], ["C", 0.4993, 0.8352, 0.6024], ["C", 0.4993, 0.3347, 0.6016], ["C", 0.6676, 0.6701, 0.5996], ["C", 0.8333, 0.0038, 0.6001], ["C", 0.6669, 0.1685, 0.5997], ["C", 0.8335, 0.5014, 0.6007], ["C", 0.0004, 0.8368, 0.6023], ["C", 0.9997, 0.3375, 0.604], ["Si", 0.1658, 0.6665, 0.5584], ["Si", 0.3333, 0.0004, 0.5581], ["Si", 0.1668, 0.1671, 0.558], ["Si", 0.3327, 0.4999, 0.5578], ["Si", 0.4998, 0.8336, 0.5588], ["Si", 0.4996, 0.3331, 0.5585], ["Si", 0.6669, 0.6674, 0.5578], ["Si", 0.8333, 0.0008, 0.5581], ["Si", 0.6668, 0.1667, 0.5579], ["Si", 0.8338, 0.5, 0.5583], ["Si", 0.0002, 0.8341, 0.5587], ["Si", 0.9998, 0.3344, 0.5593], ["C", 0.1667, 0.5, 0.5442], ["C", 0.3333, 0.8333, 0.5442], ["C", 0.1667, 1.0, 0.5442], ["C", 0.3333, 0.3333, 0.5442], ["C", 0.5, 0.6667, 0.5442], ["C", 0.5, 0.1667, 0.5442], ["C", 0.6667, 0.5, 0.5442], ["C", 0.8333, 0.8333, 0.5442], ["C", 0.6667, 1.0, 0.5442], ["C", 0.8333, 0.3333, 0.5442], ["C", 0.0, 0.6667, 0.5442], ["C", 0.0, 0.1667, 0.5442], ["Si", 0.1667, 0.5, 0.5017], ["Si", 0.3333, 0.8333, 0.5017], ["Si", 0.1667, 1.0, 0.5017], ["Si", 0.3333, 0.3333, 0.5017], ["Si", 0.5, 0.6667, 0.5017], ["Si", 0.5, 0.1667, 0.5017], ["Si", 0.6667, 0.5, 0.5017], ["Si", 0.8333, 0.8333, 0.5017], ["Si", 0.6667, 1.0, 0.5017], ["Si", 0.8333, 0.3333, 0.5017], ["Si", 0.0, 0.6667, 0.5017], ["Si", 0.0, 0.1667, 0.5017], ["C", 0.1667, 0.6667, 0.4875], ["C", 0.3333, 0.0, 0.4875], ["C", 0.1667, 0.1667, 0.4875], ["C", 0.3333, 0.5, 0.4875], ["C", 0.5, 0.8333, 0.4875], ["C", 0.5, 0.3333, 0.4875], ["C", 0.6667, 0.6667, 0.4875], ["C", 0.8333, 0.0, 0.4875], ["C", 0.6667, 0.1667, 0.4875], ["C", 0.8333, 0.5, 0.4875], ["C", 0.0, 0.8333, 0.4875], ["C", 0.0, 0.3333, 0.4875], ["Si", 0.1667, 0.6667, 0.4452], ["Si", 0.3333, 0.0, 0.4452], ["Si", 0.1667, 0.1667, 0.4452], ["Si", 0.3333, 0.5, 0.4452], ["Si", 0.5, 0.8333, 0.4452], ["Si", 0.5, 0.3333, 0.4452], ["Si", 0.6667, 0.6667, 0.4452], ["Si", 0.8333, 0.0, 0.4452], ["Si", 0.6667, 0.1667, 0.4452], ["Si", 0.8333, 0.5, 0.4452], ["Si", 0.0, 0.8333, 0.4452], ["Si", 0.0, 0.3333, 0.4452], ["C", 1.0, 0.5, 0.4312], ["C", 0.1667, 0.8333, 0.4312], ["C", 0.0, 0.0, 0.4312], ["C", 0.1667, 0.3333, 0.4312], ["C", 0.3333, 0.6667, 0.4312], ["C", 0.3333, 0.1667, 0.4312], ["C", 0.5, 0.5, 0.4312], ["C", 0.6667, 0.8333, 0.4312], ["C", 0.5, 1.0, 0.4312], ["C", 0.6667, 0.3333, 0.4312], ["C", 0.8333, 0.6667, 0.4312], ["C", 0.8333, 0.1667, 0.4312], ["Si", 1.0, 0.5, 0.3887], ["Si", 0.1667, 0.8333, 0.3887], ["Si", 0.0, 0.0, 0.3887], ["Si", 0.1667, 0.3333, 0.3887], ["Si", 0.3333, 0.6667, 0.3887], ["Si", 0.3333, 0.1667, 0.3887], ["Si", 0.5, 0.5, 0.3887], ["Si", 0.6667, 0.8333, 0.3887], ["Si", 0.5, 1.0, 0.3887], ["Si", 0.6667, 0.3333, 0.3887], ["Si", 0.8333, 0.6667, 0.3887], ["Si", 0.8333, 0.1667, 0.3887], ["C", 0.1667, 0.6667, 0.3746], ["C", 0.3333, 0.0, 0.3746], ["C", 0.1667, 0.1667, 0.3746], ["C", 0.3333, 0.5, 0.3746], ["C", 0.5, 0.8333, 0.3746], ["C", 0.5, 0.3333, 0.3746], ["C", 0.6667, 0.6667, 0.3746], ["C", 0.8333, 0.0, 0.3746], ["C", 0.6667, 0.1667, 0.3746], ["C", 0.8333, 0.5, 0.3746], ["C", 0.0, 0.8333, 0.3746], ["C", 0.0, 0.3333, 0.3746], ["H", 0.1667, 0.6667, 0.3506], ["H", 0.3333, 0.0, 0.3506], ["H", 0.1667, 0.1667, 0.3506], ["H", 0.3333, 0.5, 0.3506], ["H", 0.5, 0.8333, 0.3506], ["H", 0.5, 0.3333, 0.3506], ["H", 0.6667, 0.6667, 0.3506], ["H", 0.8333, 0.0, 0.3506], ["H", 0.6667, 0.1667, 0.3506], ["H", 0.8333, 0.5, 0.3506], ["H", 0.0, 0.8333, 0.3506], ["H", 0.0, 0.3333, 0.3506], ["Si", 0.9979, 0.4972, 0.9987], ["Si", 0.171, 0.8313, 0.9991], ["Si", 0.9976, 0.9945, 0.9997], ["Si", 0.1633, 0.3285, 1.0], ["Si", 0.3313, 0.6636, 0.9998], ["Si", 0.3331, 0.1599, 0.0003], ["Si", 0.499, 0.4975, 0.9999], ["Si", 0.6664, 0.8303, 0.0007], ["Si", 0.5046, 0.0004, 0.0012], ["Si", 0.6658, 0.3293, 0.9994], ["Si", 0.8339, 0.6652, 0.9989], ["Si", 0.8338, 0.1629, 0.0008], ["C", 0.1664, 0.6651, 0.0137], ["C", 0.3356, 0.9971, 0.0142], ["C", 0.1656, 0.162, 0.0132], ["C", 0.3304, 0.4967, 0.0136], ["C", 0.4993, 0.8305, 0.014], ["C", 0.4979, 0.3295, 0.0137], ["C", 0.6665, 0.6642, 0.0139], ["C", 0.8339, 0.996, 0.0145], ["C", 0.6693, 0.1652, 0.0148], ["C", 0.8316, 0.4981, 0.0132], ["C", 0.0035, 0.8321, 0.013], ["C", 0.9993, 0.3302, 0.014], ["Si", 0.1665, 0.6666, 0.056], ["Si", 0.3338, 0.9994, 0.0565], ["Si", 0.1662, 0.1657, 0.0562], ["Si", 0.3322, 0.4994, 0.0561], ["Si", 0.4996, 0.8327, 0.0564], ["Si", 0.4996, 0.3327, 0.0561], ["Si", 0.6666, 0.666, 0.0561], ["Si", 0.8336, 0.9991, 0.0566], ["Si", 0.6675, 0.1667, 0.0566], ["Si", 0.8328, 0.4996, 0.0557], ["Si", 0.0009, 0.8331, 0.0559], ["Si", 0.9998, 0.3329, 0.0562], ["C", 0.1667, 0.5, 0.0705], ["C", 0.3333, 0.8333, 0.0705], ["C", 0.1667, 1.0, 0.0705], ["C", 0.3333, 0.3333, 0.0705], ["C", 0.5, 0.6667, 0.0705], ["C", 0.5, 0.1667, 0.0705], ["C", 0.6667, 0.5, 0.0705], ["C", 0.8333, 0.8333, 0.0705], ["C", 0.6667, 1.0, 0.0705], ["C", 0.8333, 0.3333, 0.0705], ["C", 0.0, 0.6667, 0.0705], ["C", 0.0, 0.1667, 0.0705], ["Si", 0.1667, 0.5, 0.1129], ["Si", 0.3333, 0.8333, 0.1129], ["Si", 0.1667, 1.0, 0.1129], ["Si", 0.3333, 0.3333, 0.1129], ["Si", 0.5, 0.6667, 0.1129], ["Si", 0.5, 0.1667, 0.1129], ["Si", 0.6667, 0.5, 0.1129], ["Si", 0.8333, 0.8333, 0.1129], ["Si", 0.6667, 1.0, 0.1129], ["Si", 0.8333, 0.3333, 0.1129], ["Si", 0.0, 0.6667, 0.1129], ["Si", 0.0, 0.1667, 0.1129], ["C", 0.1667, 0.6667, 0.1271], ["C", 0.3333, 0.0, 0.1271], ["C", 0.1667, 0.1667, 0.1271], ["C", 0.3333, 0.5, 0.1271], ["C", 0.5, 0.8333, 0.1271], ["C", 0.5, 0.3333, 0.1271], ["C", 0.6667, 0.6667, 0.1271], ["C", 0.8333, 0.0, 0.1271], ["C", 0.6667, 0.1667, 0.1271], ["C", 0.8333, 0.5, 0.1271], ["C", 0.0, 0.8333, 0.1271], ["C", 0.0, 0.3333, 0.1271], ["Si", 0.1667, 0.6667, 0.1694], ["Si", 0.3333, 0.0, 0.1694], ["Si", 0.1667, 0.1667, 0.1694], ["Si", 0.3333, 0.5, 0.1694], ["Si", 0.5, 0.8333, 0.1694], ["Si", 0.5, 0.3333, 0.1694], ["Si", 0.6667, 0.6667, 0.1694], ["Si", 0.8333, 0.0, 0.1694], ["Si", 0.6667, 0.1667, 0.1694], ["Si", 0.8333, 0.5, 0.1694], ["Si", 0.0, 0.8333, 0.1694], ["Si", 0.0, 0.3333, 0.1694], ["C", 1.0, 0.5, 0.1834], ["C", 0.1667, 0.8333, 0.1834], ["C", 0.0, 0.0, 0.1834], ["C", 0.1667, 0.3333, 0.1834], ["C", 0.3333, 0.6667, 0.1834], ["C", 0.3333, 0.1667, 0.1834], ["C", 0.5, 0.5, 0.1834], ["C", 0.6667, 0.8333, 0.1834], ["C", 0.5, 1.0, 0.1834], ["C", 0.6667, 0.3333, 0.1834], ["C", 0.8333, 0.6667, 0.1834], ["C", 0.8333, 0.1667, 0.1834], ["Si", 1.0, 0.5, 0.2259], ["Si", 0.1667, 0.8333, 0.2259], ["Si", 0.0, 0.0, 0.2259], ["Si", 0.1667, 0.3333, 0.2259], ["Si", 0.3333, 0.6667, 0.2259], ["Si", 0.3333, 0.1667, 0.2259], ["Si", 0.5, 0.5, 0.2259], ["Si", 0.6667, 0.8333, 0.2259], ["Si", 0.5, 1.0, 0.2259], ["Si", 0.6667, 0.3333, 0.2259], ["Si", 0.8333, 0.6667, 0.2259], ["Si", 0.8333, 0.1667, 0.2259], ["C", 0.1667, 0.6667, 0.24], ["C", 0.3333, 0.0, 0.24], ["C", 0.1667, 0.1667, 0.24], ["C", 0.3333, 0.5, 0.24], ["C", 0.5, 0.8333, 0.24], ["C", 0.5, 0.3333, 0.24], ["C", 0.6667, 0.6667, 0.24], ["C", 0.8333, 0.0, 0.24], ["C", 0.6667, 0.1667, 0.24], ["C", 0.8333, 0.5, 0.24], ["C", 0.0, 0.8333, 0.24], ["C", 0.0, 0.3333, 0.24], ["H", 0.1667, 0.6667, 0.264], ["H", 0.3333, 0.0, 0.264], ["H", 0.1667, 0.1667, 0.264], ["H", 0.3333, 0.5, 0.264], ["H", 0.5, 0.8333, 0.264], ["H", 0.5, 0.3333, 0.264], ["H", 0.6667, 0.6667, 0.264], ["H", 0.8333, 0.0, 0.264], ["H", 0.6667, 0.1667, 0.264], ["H", 0.8333, 0.5, 0.264], ["H", 0.0, 0.8333, 0.264], ["H", 0.0, 0.3333, 0.264], ["O", 0.9415, 0.3184, 0.7493], ["O", 0.7205, 0.1496, 0.8043], ["O", 0.1987, 0.657, 0.9111], ["Al", 0.9962, 0.6317, 0.8179], ["O", 0.8867, 0.806, 0.8593], ["Al", 0.7126, 0.7103, 0.8759], ["O", 0.635, 0.5176, 0.8688], ["O", 0.9529, 0.45, 0.815], ["Mg", 0.218, 0.4213, 0.7336], ["O", 0.3937, 0.4732, 0.908], ["Al", 0.8584, 0.893, 0.7683], ["O", 0.3267, 0.1424, 0.9626], ["O", 0.0735, 0.7033, 0.855], ["O", 0.6488, 0.761, 0.8442], ["O", 0.715, 0.7269, 0.9137], ["O", 0.8335, 0.1403, 0.964], ["O", 0.0019, 0.0372, 0.6509], ["Al", 0.2026, 0.9944, 0.9351], ["O", 0.9997, 0.1538, 0.6979], ["Al", 0.6888, 0.6928, 0.6735], ["Al", 0.8788, 0.3021, 0.7893], ["Mg", 0.5252, 0.8426, 0.8379], ["Al", 0.4847, 0.9537, 0.8915], ["Al", 0.0088, 0.8695, 0.7055], ["O", 0.6785, 0.5353, 0.695], ["O", 0.1863, 0.0134, 0.86], ["O", 0.6078, 0.03, 0.8609], ["Mg", 0.5171, 0.658, 0.936], ["Al", 0.5146, 0.4905, 0.7121], ["Al", 0.0724, 0.7446, 0.7502], ["O", 0.8025, 0.1444, 0.6523], ["Mg", 0.3513, 0.8714, 0.7844], ["O", 0.3304, 0.3731, 0.7004], ["O", 0.8391, 0.8494, 0.6947], ["O", 0.5286, 0.4681, 0.8044], ["Al", 0.0503, 0.8392, 0.8743], ["O", 0.993, 0.9928, 0.9606], ["O", 0.1538, 0.3104, 0.9623], ["O", 0.787, 0.3513, 0.7005], ["O", 0.3695, 0.8155, 0.8646], ["O", 0.6526, 0.127, 0.9152], ["Al", 0.6449, 0.9763, 0.7379], ["O", 0.1954, 0.3352, 0.6518], ["O", 0.4887, 0.2735, 0.9153], ["O", 0.3087, 0.1468, 0.6515], ["O", 0.831, 0.0288, 0.9159], ["O", 0.0063, 0.2975, 0.9145], ["Al", 0.8379, 0.0147, 0.6757], ["Al", 0.7971, 0.4872, 0.6737], ["O", 0.6954, 0.8429, 0.6511], ["O", 0.4852, 0.1304, 0.6993], ["Al", 0.2011, 0.1773, 0.8778], ["O", 0.9955, 0.5406, 0.6552], ["O", 0.4998, 0.5278, 0.6494], ["Al", 0.8359, 0.4038, 0.7377], ["O", 0.487, 0.4965, 0.9638], ["O", 0.5181, 0.0078, 0.9636], ["O", 0.3851, 0.2768, 0.858], ["Al", 0.5018, 0.6628, 0.7725], ["O", 0.3413, 0.8419, 0.6942], ["O", 0.0555, 0.7286, 0.7059], ["Al", 0.5712, 0.1809, 0.7881], ["Al", 0.0291, 0.347, 0.8437], ["O", 0.8497, 0.6552, 0.8095], ["Al", 0.9953, 0.1577, 0.9401], ["O", 0.5019, 0.0345, 0.6508], ["O", 0.8599, 0.2698, 0.8633], ["O", 0.0034, 0.4965, 0.9635], ["O", 0.3018, 0.6366, 0.651], ["O", 0.3314, 0.6678, 0.9623], ["O", 0.721, 0.3375, 0.7699], ["Al", 0.3212, 0.1088, 0.8319], ["O", 0.178, 0.0266, 0.6972], ["O", 0.5111, 0.7904, 0.7414], ["Mg", 0.2348, 0.5779, 0.804], ["Al", 0.3178, 0.7984, 0.9375], ["Al", 0.5556, 0.4079, 0.8373], ["Al", 0.3374, 0.0046, 0.674], ["Al", 0.6702, 0.9861, 0.9418], ["O", 0.9948, 0.8767, 0.7481], ["O", 0.6668, 0.8383, 0.9636], ["O", 0.842, 0.6866, 0.9631], ["O", 0.2556, 0.9175, 0.7497], ["O", 0.2266, 0.1555, 0.8048], ["O", 0.3107, 0.5096, 0.7715], ["Mg", 0.7087, 0.5382, 0.7763], ["Al", 0.4205, 0.0737, 0.7354], ["O", 0.6986, 0.7513, 0.7825], ["O", 0.4098, 0.0418, 0.8099], ["O", 0.6934, 0.0352, 0.7005], ["O", 0.6506, 0.307, 0.9639], ["O", 0.9312, 0.9588, 0.8048], ["Mg", 0.1267, 0.4795, 0.9362], ["Al", 0.3367, 0.5028, 0.6708], ["O", 0.5377, 0.5259, 0.7496], ["O", 0.9035, 0.5806, 0.7505], ["O", 0.1924, 0.8413, 0.6517], ["O", 0.1967, 0.8478, 0.9614], ["Al", 0.1647, 0.1697, 0.6757], ["O", 0.0855, 0.2077, 0.8545], ["Al", 0.537, 0.1725, 0.9391], ["O", 0.8196, 0.0173, 0.751], ["Al", 0.6982, 0.1892, 0.8417], ["O", 0.1394, 0.2173, 0.7512], ["O", 0.2342, 0.5699, 0.7038], ["O", 0.435, 0.7531, 0.7995], ["Al", 0.0597, 0.1355, 0.8171], ["O", 0.0357, 0.8599, 0.9135], ["O", 0.5095, 0.6493, 0.6942], ["Al", 0.4955, 0.405, 0.8937], ["Al", 0.6575, 0.167, 0.6779], ["Mg", 0.3386, 0.323, 0.9419], ["O", 0.811, 0.6469, 0.6506], ["Mg", 0.3721, 0.3533, 0.7767], ["Al", 0.8728, 0.8163, 0.9368], ["O", 0.4211, 0.203, 0.7603], ["O", 0.0123, 0.2635, 0.8063], ["O", 0.5045, 0.8439, 0.9197], ["O", 0.3529, 0.9753, 0.9161], ["Al", 0.9719, 0.1738, 0.7359], ["Al", 0.8, 0.784, 0.8222], ["Al", 0.8332, 0.1861, 0.8998], ["Mg", 0.1946, 0.0691, 0.7614], ["O", 0.1371, 0.7096, 0.7886], ["Al", 0.1669, 0.6886, 0.6785], ["O", 0.1761, 0.1461, 0.9162], ["Al", 0.2073, 0.6625, 0.8722], ["Al", 0.4098, 0.7341, 0.7076], ["O", 0.1839, 0.5193, 0.8478], ["O", 0.5474, 0.0465, 0.7567], ["O", 0.6825, 0.3294, 0.6508], ["O", 0.6112, 0.2841, 0.829]]}, "definitions": "The barrier for holes is the channel's valence edge less the insulator's, and that for electrons is the insulator's conduction edge less the channel's. By our own rule, the glass's valence edge passes over one filled level for every 20 anions, which in oxides usually puts it 0.2 to 0.7 eV under the highest, and with nitrogen can put it further. Its conduction edge passes over up to as many empty levels that are spread over fewer than ten atoms.", "run_times": ["r²SCAN and HSE06 on the channel's crystal (8 atoms): 8 s on 16 vCPUs (Intel Xeon).", "melt, quench and vibrations of the glass with PET-MAD, 6 runs (120 atoms): 1,024 to 1,135 s each on 4 vCPUs (Intel Xeon).", "r²SCAN relaxation of the glass in the DFT code, 6 runs (120 atoms): 125 to 513 s each on 16 vCPUs (AMD EPYC, Intel Xeon).", "levels of the glass in the DFT code, once with HSE06 and twice with dielectric-dependent PBE0, 6 runs (120 atoms): 179 to 343 s each on 16 vCPUs (AMD EPYC, Intel Xeon).", "melt and quench of the insulator on the channel with PET-MAD, 10 runs (300 atoms): 950 to 1,777 s each on 16 vCPUs (AMD EPYC, Intel Xeon).", "r²SCAN relaxation of the stack in the DFT code, 10 runs (396 atoms): 153 to 339 s each on 16 vCPUs (Intel Xeon)."]}